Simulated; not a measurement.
{"formula": "Rb4Y3UTe8", "space_group": "R-3m", "property": "orbital make-up of the electronic states", "method": {"name": "r²SCAN+rVV10, with Löwdin's projections of the states", "program": "our DFT code", "known_error": "In our tests on 61 crystals, our DFT code and VASP agreed within 0.05 eV on a centre and 1 point on a share nine times in ten, but another choice of orbitals often changes a share by 10 to 60% of itself, and typically moves a centre by 0.1 eV, or by 0.3 for an early metal's d and 0.7 for a metal's p."}, "notes": ["Our DFT code projects the states on free atoms' orbitals, made orthogonal by Löwdin's method, and our own script averages over energy, so counts and shares are approximate.", "A shell's centre is the mean energy of the middle 80% of its filled states, over all its element's atoms, and its marks are the means around their 10% and 90% points. Its count includes its share of the bonds, so a formally empty shell has one too.", "Energies are from the valence-band top, and states are counted down to −12 eV, or −17 for Rb 4p, Y 4d, U 6d, Te 5s and Te 5p. A shell may have gaps between its marks, so its centre is a mean and needn't be a level. Weight in a distant band can pull a mark far out, and the centre too.", "In reality the 5f states of U are much changed by spin–orbit coupling and by correlation, which are left out, so their figures are only a rough guide.", "The shares of the highest filled and the lowest empty state are means over any states that are degenerate with them. Those within 0.3 eV can differ, since a flatter band nearby can outweigh that state.", "The rest of the states lies in shells that aren't named, such as most elements' outer s, or in no orbital, as between the atoms. Most metals' empty p shells aren't projected on, so their neighbours' counts and shares take in part of that weight.", "The d shells of Y and U are wide enough to take in part of the neighbours' states, so their weight in the filled states can be too high.", "These states are calculated without spin–orbit coupling, which would split Rb 4p and Te 5p.", "The remaining notes are on the crystal's structure and ground state.", "A partly filled 5f shell has several states in r²SCAN, and a calculation can end in one that is up to 0.1 eV per atom above the lowest, with another gap and another ranking of the magnetic orders.", "The ground state's moments on uranium are the spins alone, without the orbital moments that spin–orbit coupling brings. The real moments on uranium, and their order, may be quite different, or they may vanish.", "The ground state's two gaps alone don't show whether spin–orbit coupling has inverted the bands.", "With spin–orbit coupling a gap in r²SCAN+rVV10 is usually too narrow, unless the bands are inverted, so it needn't be nearer the real one than the gap without.", "r²SCAN+rVV10 can choose the wrong magnetic order, or give one to a crystal that really has none."], "caution": "The crystal's structure or ground state is in some doubt; see the notes after the results.", "structure": {"cell": {"a": 9.048, "c": 25.314}, "sites": [["Rb", "3a", 0, 0, 0], ["Rb", "9e", 0.5, 0, 0], ["Y", "9d", 0.5, 0, 0.5], ["U", "3b", 0, 0, 0.5], ["Te", "6c", 0, 0, 0.2338], ["Te", "18h", 0.1634, 0.8366, 0.0986]], "relaxed_in": "r²SCAN+rVV10", "starting_structure": "a calculated one from the Alexandria database"}, "values": {"filled_shells": {"Rb 4p": {"electrons_per_atom": 6.0, "centre_eV": -12.33, "lower_mark_eV": -12.5, "upper_mark_eV": -11.8}, "Y 4d": {"electrons_per_atom": 1.8, "centre_eV": null, "lower_mark_eV": null, "upper_mark_eV": -2.3}, "U 6d": {"electrons_per_atom": 2.0, "centre_eV": null, "lower_mark_eV": null, "upper_mark_eV": -2.4}, "U 5f": {"electrons_per_atom": 3.2, "centre_eV": -0.15, "lower_mark_eV": -1.4, "upper_mark_eV": -0.1}, "Te 5s": {"electrons_per_atom": 1.7, "centre_eV": -11.19, "lower_mark_eV": -12.0, "upper_mark_eV": -10.8}, "Te 5p": {"electrons_per_atom": 4.8, "centre_eV": -2.82, "lower_mark_eV": -3.9, "upper_mark_eV": -1.9}}, "shares_within_0.3_eV_of_the_valence_band_top_percent": {"U 5f": 94, "Te 5p": 3, "Y 4d": 2, "the rest": 1}, "shares_within_0.3_eV_of_the_conduction_band_bottom_percent": {"Y 4d": 57, "U 6d": 19, "Te 5p": 7, "U 5f": 2, "the rest": 16}, "shares_of_the_highest_filled_state_percent": {"U 5f": 93, "Te 5p": 7}, "shares_of_the_lowest_empty_state_percent": {"Y 4d": 55, "U 6d": 22, "Te 5p": 6, "the rest": 17}, "other_spins_edge_below_the_valence_band_top_eV": 1.28, "other_spins_edge_above_the_conduction_band_bottom_eV": 0.1, "top_and_bottom_have_opposite_spins": false}, "ground_state": {"method": "r²SCAN+rVV10", "program": "our DFT code", "energy_above_hull_meV_per_atom": 2, "magnetic_order": "ferromagnetic", "kind_of_order_is_decided_in_this_method": false}, "notes_on_the_results": {"notes": ["Part of Y 4d lies far down, among the s bands, which pull its lower mark down to −9.5 eV, and can pull its centre too, which comes out at −3.47 eV, so neither is given as a value.", "Part of U 6d lies far down, among the s bands, which pull its lower mark down to −11.2 eV, and can pull its centre too, which comes out at −3.99 eV, so neither is given as a value.", "The highest energy at which Rb 4p holds most of the states is −12.13 eV, and the next band begins 0.20 eV above that.", "The remaining notes are on the crystal's structure and ground state.", "The magnetic order is undecided, since the lowest states are too close to rank with confidence. The spins lie 9.0 Å or more apart and hardly couple, so they would be paramagnetic at all but the lowest temperatures.", "In r²SCAN+rVV10, a gap as narrow as this crystal's is often half the real one, or less."]}, "run_times": {"this_property": ["Our DFT code, r²SCAN+rVV10 single point with density of states (16 atoms, 4×4×4 k-mesh, 8×8×8 k-mesh for the density of states, spin-polarised): 3.8 min on 16 vCPUs (Intel Xeon)."]}}